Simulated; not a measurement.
{"formula": "YCo5P2", "space_group": "Immm", "property": "orbital make-up of the electronic states", "method": {"name": "r²SCAN, with Löwdin's projections of the states", "program": "our DFT code", "known_error": "In our tests on 61 crystals, our DFT code and VASP agreed within 0.05 eV on a centre and 1 point on a share nine times in ten, but another choice of orbitals often changes a share by 10 to 60% of itself, and typically moves a centre by 0.1 eV, or by 0.3 for an early metal's d and 0.7 for a metal's p."}, "notes": ["Our DFT code projects the states on free atoms' orbitals, made orthogonal by Löwdin's method, and our own script averages over energy, so counts and shares are approximate.", "A shell's centre is the mean energy of the middle 80% of its filled states, over all its element's atoms, and its marks are the means around their 10% and 90% points. Its count includes its share of the bonds, so a formally empty shell has one too.", "Energies are from the Fermi level, and states are counted down to −12 eV, or −17 for Y 4d and P 3p. A shell may have gaps between its marks, so its centre is a mean and needn't be a level. Weight in a distant band can pull a mark far out, and the centre too.", "Densities of states are of both spins, and are converged to about 5%, except beside narrow peaks and in dips. Those at the Fermi level are averaged over about 0.1 eV, so beside a steep edge they take in its tail.", "The rest of the states lies in shells that aren't named, such as most elements' outer s, or in no orbital, as between the atoms. Most metals' empty p shells aren't projected on, so their neighbours' counts and shares take in part of that weight.", "The d shell of Y is wide enough to take in part of the neighbours' states, so its weight in the filled states and at the Fermi level can be too high.", "The remaining notes are on the crystal's structure and ground state.", "r²SCAN puts the magnetic metals Cr, Fe and Co too low in energy beside many of their compounds, so one that has been made can seem unstable, most of all where that element is among its competing phases.", "r²SCAN can give a metal moments that are too large, or that the real one lacks, and can choose the wrong order."], "values": {"filled_shells": {"Y 4d": {"electrons_per_atom": 2.3, "centre_eV": -2.93, "lower_mark_eV": -8.5, "upper_mark_eV": -0.6}, "Co 3d": {"electrons_per_atom": 7.9, "centre_eV": -2.09, "lower_mark_eV": -4.3, "upper_mark_eV": -0.6}, "P 3p": {"electrons_per_atom": 3.7, "centre_eV": -5.41, "lower_mark_eV": -7.1, "upper_mark_eV": -2.3}}, "states_at_the_fermi_level_per_eV_per_atom": 0.53, "mean_states_per_eV_per_atom_in_ranges_from_the_fermi_level": {"−1.5 to 0 eV": 1.33, "−0.3 to 0 eV": 0.65, "0 to 0.3 eV": 0.59, "0 to 1.5 eV": 0.67}, "shares_at_the_fermi_level_percent": {"Co 3d": 76, "Y 4d": 8, "P 3p": 7, "the rest": 9}, "states_at_the_fermi_level_per_eV_per_atom_of_its_element": {"Y 4d": 0.34, "Co 3d": 0.65, "P 3p": 0.14}}, "structure": {"cell": {"a": 3.626, "b": 6.342, "c": 8.689}, "sites": [["Y", "2a", 0, 0, 0], ["Co", "2d", 0.5, 0, 0.5], ["Co", "8l", 0, 0.1888, 0.3521], ["P", "4j", 0.5, 0, 0.2553]], "relaxed_in": "r²SCAN", "starting_structure": "a calculated one from the Alexandria database"}, "ground_state": {"method": "r²SCAN", "program": "our DFT code", "energy_above_hull_meV_per_atom": 134, "magnetic_order": "antiferromagnetic"}, "notes_on_the_results": {"notes": ["Within 1.5 eV of the Fermi level the density of states, per eV and atom and averaged over about 0.1 eV, is highest (1.77) at −1.40 eV. Within 1.5 eV of the Fermi level it is lowest (0.50) at +1.45 eV."]}, "run_times": {"this_property": ["Our DFT code, r²SCAN single point with density of states (16 atoms, 294 k-points, 1,859-point k-mesh for the density of states, spin-polarised): 2.0 min on 16 vCPUs (AMD EPYC)."]}}